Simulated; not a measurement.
{"formula": "C11H20N2O2", "space_group": "Pc", "property": "band gap", "method": {"name": "HSE06, without phonons or spin–orbit coupling, but for the values that name the coupling", "program": "dft", "known_error": "In our tests on crystals of molecules or rare-gas atoms, HSE06's gap was 2 to 4.6 eV narrower than our G₀W₀'s and 3.8 narrower than one measured band gap, though 0.3 above one edge of absorption."}, "notes": ["Coordinates of k are in the reciprocal axes of the conventional cell."], "values": {"band_gap_eV": 6.02, "gap_type": "direct", "valence_top_at": "zone-boundary point k = (0.5, 0, 0)", "conduction_bottom_at": "zone-boundary point k = (0.5, 0, 0)", "least_direct_gap_eV": 6.02, "band_gap_with_spin_orbit_eV": 6.02}, "structure": {"cell": {"a": 9.211, "b": 9.469, "c": 7.432, "beta": 114.37}, "sites": [["C", "2a", 0, 0.0559, 0], ["C", "2a", 0.0068, 0.3713, 0.4296], ["C", "2a", 0.1381, 0.3273, 0.6272], ["C", "2a", 0.2879, 0.2844, 0.6025], ["C", "2a", 0.396, 0.1257, 0.9], ["C", "2a", 0.4335, 0.249, 0.7942], ["C", "2a", 0.4454, 0.3173, 0.1027], ["C", "2a", 0.5772, 0.2179, 0.7463], ["C", "2a", 0.72, 0.1504, 0.9119], ["C", "2a", 0.8657, 0.1496, 0.8637], ["C", "2a", 0.8484, 0.4057, 0.4383], ["H", "2a", 0.0423, 0.0888, 0.1542], ["H", "2a", 0.0486, 0.4634, 0.3754], ["H", "2a", 0.102, 0.0571, 0.9611], ["H", "2a", 0.0963, 0.24, 0.6906], ["H", "2a", 0.1646, 0.4157, 0.7309], ["H", "2a", 0.2645, 0.1913, 0.5072], ["H", "2a", 0.3236, 0.3689, 0.5287], ["H", "2a", 0.3879, 0.1107, 0.1778], ["H", "2a", 0.4774, 0.4617, 0.909], ["H", "2a", 0.5364, 0.1503, 0.6152], ["H", "2a", 0.6117, 0.3188, 0.703], ["H", "2a", 0.6903, 0.0414, 0.9343], ["H", "2a", 0.748, 0.2064, 1.0516], ["H", "2a", 0.7598, 0.4398, 0.2945], ["H", "2a", 0.7993, 0.314, 0.4832], ["H", "2a", 0.8291, 0.1137, 0.711], ["H", "2a", 0.9079, 0.2584, 0.868], ["H", "2a", 0.8615, 0.4905, 0.5438], ["H", "2a", 0.9896, 0.2873, 0.3211], ["H", "2a", 0.9599, 0.0536, 0.4906], ["O", "2a", 0.3602, 0.005, 0.8386], ["O", "2a", 0.454, 0.3858, 0.2463], ["N", "2a", 0.4073, 0.1733, 0.0767], ["N", "2a", 0.4696, 0.3591, 0.944]], "relaxed_in": "r²SCAN+rVV10", "starting_structure": "a measured one from the Crystallography Open Database"}, "ground_state": {"method": "r²SCAN+rVV10", "program": "dft", "energy_above_hull_meV_per_atom": 75, "band_gap_eV": 4.91, "magnetic_order": "none"}, "notes_on_the_results": {"notes": ["The conduction bands are as low at Γ, to within 0.01 eV.", "Spin–orbit coupling doesn't change the gap in r²SCAN on this structure, and so is taken not to change HSE06's."]}, "run_times": {"this_property": ["HSE06 single point with band energies (70 atoms, 12 k-points, bands at 6 k-points): 36 s on 16 vCPUs (AMD EPYC).", "r²SCAN single point, 2 runs (70 atoms): 12 s (20 k-points) and 25 s (72 k-points) on 16 vCPUs (AMD EPYC).", "r²SCAN single point with band energies, 2 runs (70 atoms, 20 k-points): 26 s (bands at 35 k-points) and 33 s (bands at 54 k-points) on 16 vCPUs (AMD EPYC).", "r²SCAN+SOC single point with band energies (70 atoms, 20 k-points, with a search for the band edges over many further k-points): 2.4 min on 16 vCPUs (AMD EPYC).", "Together these used 74 vCPU-minutes.", "Of these, the runs added for a study of the band edges with spin–orbit coupling (methods run: r²SCAN, r²SCAN+SOC) used 64 vCPU-minutes.", "A calculation may also rest on runs that weren't added for it."]}}